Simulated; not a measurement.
{"formula": "BaCrO4", "space_group": "Pnma", "property": "the elastic constants, and the bulk, shear and Young's moduli", "method": {"name": "small strains, starting from the crystal as relaxed in vdW-DF-cx", "program": "VASP 6.6.1", "run_in": "vdW-DF-cx", "as_run": ["VASP strained the relaxed crystal, in vdW-DF-cx."], "in_general": "The cell is strained slightly along each independent direction, its atoms are relaxed, and the elastic constants are read from the stresses, in the ground state's own method and magnetic order. The moduli are Hill's means for a dense polycrystal at 0 K. They say how a perfect crystal gives at first, and nothing of when it yields or breaks. Our DFT code, VASP or ABINIT gives the forces and stresses, and our own scripts fit the constants to them. Outside our DFT code they also relax the atoms, and they correct VASP's stress for its cutoff."}, "notes": ["VASP strained the relaxed crystal, in vdW-DF-cx."], "caution": "Some of these results are doubtful; see the notes after them.", "structure": {"cell": {"a": 9.05, "b": 5.496, "c": 7.285}, "sites": [["Ba", "4c", 0.1826, 0.25, 0.1572], ["Cr", "4c", 0.0598, 0.25, 0.6935], ["O", "4c", 0.1885, 0.25, 0.5348], ["O", "4c", 0.392, 0.25, 0.8911], ["O", "8d", 0.0818, 0.0068, 0.8242]], "relaxed_in": "vdW-DF-cx", "starting_structure": "a calculated one from the Materials Project"}, "values": {"bulk_modulus_in_GPa": 54, "shear_modulus_in_GPa": 13, "Young's_modulus_in_GPa": 35}, "notes_on_the_results": {"notes": ["Elastic constants in GPa (atoms relaxed under strains of about 1%, x along a and y in the plane of a and b): C₁₁ = 91.3, C₁₂ = 47.7, C₁₃ = 37.1, C₂₂ = 73.1, C₂₃ = 25.1, C₃₃ = 105, C₄₄ = 1.2, C₅₅ = 29.6, C₆₆ = 17.9.", "A polycrystal, by Hill's mean: bulk modulus 53.5 GPa, shear modulus 12.6 GPa, Young's modulus 35.2 GPa, Poisson's ratio 0.39. The crystal is so anisotropic that the mean is only a rough guide, since Reuss's and Voigt's bounds put the shear modulus between 4.9 and 20.4 GPa. The stiffness against the strain ε₄ is so near zero that a small error could make the crystal unstable."], "on_the_method": {"caveats": ["The stiffness against the strain ε₄ is so near zero that a small error could make the crystal unstable."]}}, "run_times": {"this_calculation": ["The learned potential PET-OMat, finite-difference Hessian to precondition DFT's relaxation, 7 runs (24 atoms): 9 to 13 s each on 4 vCPUs (AMD EPYC), summing to 83 s.", "VASP, vdW-DF-cx relaxation in a fixed cell for the elastic constants, 7 runs (24 atoms, 48 k-points): from 1.8 min (2 steps) to 15 min (6 steps) on 32 vCPUs, summing to 60 min.", "Together these used 32 vCPU-hours."]}}